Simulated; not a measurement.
{"formula": "Gd2Si2O7", "space_group": "Pnma", "property": "magnetic ordering temperature, exchange couplings and magnons", "method": {"name": "r²SCAN fit to collinear orders' energies, with a classical Monte Carlo", "program": "The DFT code and UppASD 6.0.2", "known_error": "Our tests had too few crystals with such spins to give its error."}, "notes": ["These values belong to the calculated collinear order, which may well not be the real one, and another order would have others.", "The couplings are from the energies of collinear orders, with the relaxed crystal held. 13 runs were made, in cells of up to 88 atoms. The k-meshes have 15 to 24 points.", "The magnons are from linear spin-wave theory without anisotropy.", "The Curie–Weiss temperature is much rougher than an ordering temperature, and can have the wrong sign where couplings compete.", "A coupling's neighbours are the number of such pairs that an atom of its first site has, on average.", "With the same couplings, quantum spins S would have mean-field and Curie–Weiss temperatures (S + 1)/S times as large as these classical ones.", "The model leaves out the spins' dipolar energy, which matters where they order at a few kelvin.", "The remaining notes are on the crystal's structure and ground state.", "The gap in r²SCAN is typically 20 to 30% too narrow, by our tests.", "r²SCAN can choose the wrong magnetic order, or give one to a crystal that really has none."], "caution": "The crystal's structure or ground state is in some doubt; see the notes after the results.", "structure": {"cell": {"a": 13.864, "b": 8.291, "c": 5.066}, "sites": [["Gd", "8d", 0.1255, 0.0082, 0.1617], ["Si", "4c", 0.18, 0.25, 0.6233], ["Si", "4c", 0.461, 0.25, 0.1236], ["O", "4c", 0.0796, 0.25, 0.442], ["O", "4c", 0.1546, 0.25, 0.9328], ["O", "4c", 0.4011, 0.25, 0.8503], ["O", "8d", 0.0471, 0.584, 0.7891], ["O", "8d", 0.2317, 0.0883, 0.5162]], "relaxed_in": "r²SCAN", "starting_structure": "a measured one from the Crystallography Open Database"}, "values": {"neel_temperature_K": 0.89, "mean_field_temperature_K": 2.3, "curie_weiss_temperature_K": -1.7, "model_keeps_the_order": true, "magnon_bandwidth_meV": 0.16, "fastest_magnon_speed_km_per_s": 0.05, "slowest_magnon_speed_km_per_s": 0.02, "mean_spins_with_what_they_induce_μB": {"Gd": 7.0}, "chief_couplings": [{"pair": "Gd–Gd", "distance_Å": 3.85, "neighbours": 1, "spins": "opposed", "J_meV": -0.38}, {"pair": "Gd–Gd", "distance_Å": 4.01, "neighbours": 1, "spins": "opposed", "J_meV": -0.08}, {"pair": "Gd–Gd", "distance_Å": 4.28, "neighbours": 1, "spins": "opposed", "J_meV": -0.08}, {"pair": "Gd–Gd", "distance_Å": 4.28, "neighbours": 2, "spins": "parallel", "J_meV": 0.03}, {"pair": "Gd–Gd", "distance_Å": 4.89, "neighbours": 1, "spins": "opposed", "J_meV": 0.02}, {"pair": "Gd–Gd", "distance_Å": 5.07, "neighbours": 2, "spins": "parallel", "J_meV": 0.01}, {"pair": "Gd–Gd", "distance_Å": 5.65, "neighbours": 2, "spins": "parallel", "J_meV": -0.01}]}, "ground_state": {"method": "r²SCAN", "program": "dft", "energy_above_hull_meV_per_atom": 0, "magnetic_order": "antiferromagnetic", "kind_of_order_is_decided_in_this_method": false}, "notes_on_the_results": {"notes": ["They are fitted to E = −Σ J e·e over pairs of unit vectors, so a positive J favours parallel spins. There are 7 couplings, out to 5.7 Å, which take in those of longer bonds. The fit misses the energies by 0.01 meV per spin, where those energies span 0.52 meV per spin.", "All of one atom's couplings add up to: Gd +0.59 meV. In such a sum each counts as positive where it favours this order. In the model, parallel spins lie 0.52 meV per spin above this order, with the structure held.", "In the model this order is stable against every small turn, so no spiral, canting or other order lies lower.", "The remaining notes are on the crystal's structure and ground state.", "The crystal's relaxation began in space group Pna2_1 with 44 atoms in the primitive cell, and ended within 0.03 Å of the higher symmetry of space group Pnma.", "The magnetic order is undecided, since the lowest states are too close to rank with confidence."]}, "run_times": {"this_property": ["r²SCAN single point, 13 runs (spin-polarised): from 30 s (44 atoms, 24 k-points) to 4.9 min (88 atoms, 16 k-points) on 16 vCPUs, summing to 18 min.", "UppASD, classical Heisenberg Monte Carlo temperature scan with the model's ground state and spin waves (8 spins and 40 couplings per cell, supercells of some thousands of spins): 20 s on 16 vCPUs (AMD EPYC).", "Together these used 4.8 vCPU-hours."]}}